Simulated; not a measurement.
{"formula": "VPd5Zn", "space_group": "P4/mmm", "property": "magnetic moments under pressure", "method": {"name": "r²SCAN, from cells of slightly less and more volume with the shape and atoms relaxed, at 0 K", "program": "dft", "known_error": "In our tests of r²SCAN on three strongly magnetic metals, the net moment's fall with pressure was within 12% of the measured one in two of them, but three times too small in YFe₂, and in 29 crystals whose d ln m/d ln V was 1 or more, another meta-GGA found no magnetic order in half, and typically differed by a factor of two in the rest."}, "notes": ["The remaining notes are on the crystal's structure and ground state.", "r²SCAN can give a metal moments that are too large, or that the real one lacks, and can choose the wrong order."], "structure": {"cell": {"a": 3.917, "c": 6.969}, "sites": [["V", "1a", 0, 0, 0], ["Pd", "1c", 0.5, 0.5, 0], ["Pd", "4i", 0, 0.5, 0.2693], ["Zn", "1d", 0.5, 0.5, 0.5]], "relaxed_in": "r²SCAN", "starting_structure": "a calculated one from the Alexandria database"}, "values": {"log_moment_slope_with_log_volume": 2.61, "hydrostatic_bulk_modulus_GPa": 150}, "ground_state": {"method": "r²SCAN", "program": "dft", "energy_above_hull_meV_per_atom": 87, "magnetic_order": "antiferromagnetic"}, "notes_on_the_results": {"notes": ["With 2% less and more volume (steps of 0.02 in ln V), and the shape and atoms relaxed, in the same magnetic order, the pressure changes by +3.17 and −2.83 GPa, which is a bulk modulus of 150 GPa. Each 1% of volume changes a by 0.26% and c by 0.47%.", "The integral of the spin density's size, which is 0.29 μB per atom, changes by −5.41% when squeezed and by +5.04% when stretched, so d ln m/d ln V is 2.61."]}, "run_times": {"this_property": ["r²SCAN relaxation in a fixed cell, 5 runs (14 atoms, 400 k-points, spin-polarised): from 32 s to 87 s (both of those: 3 steps) on 16 vCPUs (Intel Xeon), summing to 4.0 min."]}}